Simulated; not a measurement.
{"formula": "AcAuSbH", "space_group": "P3m1", "property": "relaxed structure and formation energy", "method": {"name": "r²SCAN", "program": "dft", "known_error": "On compounds other than oxides and halides in our tests, it missed measured formation enthalpies by 0.06 eV per atom and volumes by 1.6% on average."}, "notes": ["A learned potential took the relaxation's first steps, and DFT finished it. No distortion of lower symmetry was looked for, except any that an order of spins or orbitals brings, so the crystal may be unstable against one.", "The values with spin–orbit coupling rest on a further run, with no atom moved. All the others leave it out.", "The hull is built from a list of measured and predicted phases of these elements, in the same method. Most of those were relaxed by a learned potential and then loosely by DFT, which in a few left the potential's cell as it was.", "In our tests the cohesive energies of 22 transition metals missed by 0.4 eV per atom on average, and a compound carries its elements' errors in proportion.", "The formation energy leaves out zero-point energy, which matters with so much hydrogen.", "The formation energy is relative to fcc Ac, fcc Au, rhombohedral Sb and H₂ molecules.", "Our list of phases has no other structure of this formula, so none was compared.", "Actinium has no stable isotope, so this crystal is radioactive.", "With spin–orbit coupling a gap in r²SCAN is usually too narrow, so it needn't be nearer the real one than the gap without."], "caution": "Some of these results are doubtful; see the notes after them.", "structure": {"cell": {"a": 4.639, "c": 4.831}, "sites": [["Ac", "1a", 0, 0, 0], ["Au", "1b", "1/3", "2/3", 0.4103], ["Sb", "1c", "2/3", "1/3", 0.5557], ["H", "1b", "1/3", "2/3", 0.0407]], "relaxed_in": "r²SCAN", "before_relaxation": {"source": "a calculated one from the Alexandria database", "space_group": "P3m1", "cell": {"a": 4.662, "c": 4.785}, "sites": [["Ac", "1a", 0, 0, 0], ["Au", "1b", "1/3", "2/3", 0.4108], ["Sb", "1c", "2/3", "1/3", 0.5565], ["H", "1b", "1/3", "2/3", 0.0326]]}}, "values": {"formation_energy_eV_per_atom": -0.862, "energy_above_hull_meV_per_atom": 0, "cohesive_energy_eV_per_atom": 3.82, "band_gap_eV": 0.21, "gap_is_direct": false, "least_direct_gap_eV": 0.84, "density_g_per_cm3": 10.08, "volume_Å3_per_atom": 22.51, "magnetic_order": "none", "formation_energy_with_spin_orbit_eV_per_atom": -0.869, "band_gap_with_spin_orbit_eV": 0.07, "least_direct_gap_with_spin_orbit_eV": 0.71, "dimensions_of_bonding": 3, "is_polar": true, "nearest_neighbours_Å": {"Au–H": 1.79, "Ac–H": 2.69, "Au–Sb": 2.77}, "neighbours": {"Ac": "3 H at 2.69 Å, 3 Au at 3.33 Å and 3 Sb at 3.43 Å [AcH₃ trigonal plane; 3 more Sb at 3.79 Å]", "Au": "1 H at 1.79 Å, 3 Sb at 2.77 Å and 3 Ac at 3.33 Å", "Sb": "3 Au at 2.77 Å and 3 Ac at 3.43 Å [3 more Ac at 3.79 Å]", "H": "1 Au at 1.79 Å and 3 Ac at 2.69 Å"}, "lowest_mixture_of_other_formulas": [{"formula": "Ac3Au3Sb4", "space_group": "I-43d", "share_of_atoms": 0.625, "formation_energy_eV_per_atom": -1.073, "structure_is_by_analogy": true}, {"formula": "AcH3", "space_group": "Fm-3m", "share_of_atoms": 0.167, "formation_energy_eV_per_atom": -0.675, "structure_is_from": "the Materials Project"}, {"formula": "H2", "share_of_atoms": 0.125}, {"formula": "AcAu3", "space_group": "Cmcm", "share_of_atoms": 0.083, "formation_energy_eV_per_atom": -0.791, "structure_is_from": "Alexandria"}], "energy_above_that_mixture_meV_per_atom": -13}, "notes_on_the_results": {"notes": ["With a gap as narrow as this crystal's, r²SCAN can put the wrong valley lowest, as it does in Ge.", "Through its 3 H, Ac shares corners with 6 Ac (Ac–H–Ac 119°). That count leaves out Au and Sb.", "No moments survive from a start with parallel spins.", "The band gap is indirect, from A to Γ. The least direct gap lies at A.", "Without spin–orbit coupling, a narrow gap in r²SCAN of a compound of Sb, Te, Hg or Tl can be too wide as well as too narrow."]}, "run_times": {"relaxation_and_ground_state": ["The learned potential PET-MAD, first guess at the structure, which DFT may not use (4 atoms): 10 s on 4 vCPUs (AMD EPYC).", "r²SCAN single point, 4 runs (4 atoms): from 6 s (135 k-points) to 18 s (8×8×8 k-mesh) on 4 vCPUs (Intel Xeon), summing to 53 s.", "r²SCAN relaxation (4 atoms, 243 k-points, 7 steps): 53 s on 4 vCPUs (Intel Xeon).", "r²SCAN single point with band energies, 2 runs (4 atoms, 336 k-points): 22 s (bands at 46 k-points) and 23 s (bands at 189 k-points) on 4 vCPUs (Intel Xeon).", "r²SCAN+SOC single point with band energies (4 atoms, 135 k-points, bands at 9 k-points): 37 s on 4 vCPUs (Intel Xeon).", "r²SCAN+SOC single point with band energies (4 atoms, 135 k-points, with a search for the band edges over many further k-points): 13 s on 16 vCPUs (AMD EPYC).", "Together these used 17 vCPU-minutes."]}}